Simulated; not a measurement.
{"formula": "Ca2RhZn3Ge4", "space_group": "P-4m2", "property": "relaxed structure and formation energy", "method": {"name": "r²SCAN", "program": "dft", "known_error": "On alloys and other crystals with few anions or none in our tests, it missed measured formation enthalpies by 0.05 eV per atom and volumes by 1.5% on average. Its competing phases and elements may have used any of our builds. Put on one zero, their energies agreed within 0.13 meV per atom in nine of ten, but about one magnetic run in fifty ended in another state."}, "notes": ["A learned potential took the relaxation's first steps, and DFT finished it. No distortion of lower symmetry was looked for, except any that an order of spins or orbitals brings, so the crystal may be unstable against one.", "The hull is built from a list of measured and predicted phases of these elements, in the same method. Most of those were relaxed by a learned potential and then loosely by DFT, which in a few left the potential's cell as it was.", "In our tests the cohesive energies of 22 transition metals missed by 0.4 eV per atom on average, and a compound carries its elements' errors in proportion.", "The states at the Fermi level are averaged over about 0.1 eV.", "A label such as Zn1 counts that element's sites, in the structure's order.", "The formation energy is relative to fcc Ca, fcc Rh, hcp Zn and diamond Ge.", "Our list of phases has no other structure of this formula, so none was compared."], "structure": {"cell": {"a": 4.195, "c": 10.611}, "sites": [["Ca", "2g", 0, 0.5, 0.2429], ["Rh", "1a", 0, 0, 0], ["Zn", "1b", 0.5, 0.5, 0], ["Zn", "2g", 0, 0.5, 0.6394], ["Ge", "1c", 0.5, 0.5, 0.5], ["Ge", "1d", 0, 0, 0.5], ["Ge", "2g", 0, 0.5, 0.8699]], "relaxed_in": "r²SCAN", "before_relaxation": {"source": "a calculated one from the Alexandria database", "space_group": "P-4m2", "cell": {"a": 4.272, "c": 10.598}, "sites": [["Ca", "2g", 0, 0.5, 0.2428], ["Rh", "1a", 0, 0, 0], ["Zn", "1b", 0.5, 0.5, 0], ["Zn", "2g", 0, 0.5, 0.6389], ["Ge", "1c", 0.5, 0.5, 0.5], ["Ge", "1d", 0, 0, 0.5], ["Ge", "2g", 0, 0.5, 0.8714]]}}, "values": {"formation_energy_eV_per_atom": -0.425, "energy_above_hull_meV_per_atom": 87, "cohesive_energy_eV_per_atom": 3.38, "band_gap_eV": 0.0, "states_at_fermi_level_per_eV_per_atom": 0.36, "unenhanced_sommerfeld_coefficient_mJ_per_K2_per_mol_of_atoms": 0.85, "density_g_per_cm3": 5.96, "volume_Å3_per_atom": 18.67, "magnetic_order": "none", "dimensions_of_bonding": 3, "is_polar": false, "nearest_neighbours_Å": {"Zn–Ge": 2.45, "Rh–Ge": 2.51, "Ca–Ge": 3.2}, "neighbours": {"Ca": "8 Ge (4 at 3.20 and 4 at 3.44 Å), 6 Zn (4 at 3.22 and 2 at 3.32 Å) and 2 Rh at 3.32 Å [1 more Ge at 3.96 Å]", "Rh": "4 Ge at 2.51 Å, 4 Zn at 2.97 Å and 4 Ca at 3.32 Å", "Zn1": "4 Ge at 2.51 Å, 4 Rh at 2.97 Å and 4 Ca at 3.32 Å", "Zn2": "5 Ge (1 at 2.45 and 4 at 2.57 Å) and 4 Ca at 3.22 Å", "Ge1 and Ge2": "4 Zn at 2.57 Å, 4 Ge at 2.97 Å and 4 Ca at 3.44 Å [distorted cuboctahedron]", "Ge3": "3 Zn (1 at 2.45 and 2 at 2.51 Å), 2 Rh at 2.51 Å and 4 Ca at 3.20 Å"}, "lowest_mixture_of_other_formulas": [{"formula": "CaZnGe", "space_group": "P6_3/mmc", "share_of_atoms": 0.487, "formation_energy_eV_per_atom": -0.624, "structure_is_from": "the Materials Project"}, {"formula": "CaRh2Ge2", "space_group": "I4/mmm", "share_of_atoms": 0.188, "formation_energy_eV_per_atom": -0.867, "structure_is_from": "the Materials Project"}, {"formula": "Rh2Zn11", "space_group": "I-43m", "share_of_atoms": 0.163, "formation_energy_eV_per_atom": -0.275, "structure_is_from": "the Materials Project"}, {"formula": "Ge", "share_of_atoms": 0.163}], "energy_above_that_mixture_meV_per_atom": 87}, "notes_on_the_results": {"notes": ["No lower state came from starting with parallel or opposed spins."]}, "run_times": {"relaxation_and_ground_state": ["The learned potential PET-MAD, first guess at the structure, which DFT may not use (10 atoms): 11 s on 4 vCPUs (AMD EPYC).", "r²SCAN single point, 8 runs (10 atoms): from 12 s (200 k-points, light settings) to 27 s (486 k-points) on 4 vCPUs (AMD EPYC), summing to 2.4 min.", "r²SCAN single point, 3 runs (20 atoms, spin-polarised, light settings): from 14 s (98 k-points) to 18 s (128 k-points) on 16 vCPUs (AMD EPYC), summing to 48 s.", "r²SCAN relaxation (10 atoms, 196 k-points, 5 steps): 24 s on 4 vCPUs (AMD EPYC).", "r²SCAN single point with band energies (10 atoms, 256 k-points, bands at 126 k-points): 16 s on 16 vCPUs (AMD EPYC).", "Together these used 29 vCPU-minutes."]}}